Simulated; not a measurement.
{"formula": "Rh3Pt", "space_group": "Pm-3m", "property": "relaxed structure and formation energy", "method": {"name": "r²SCAN", "program": "dft", "known_error": "On alloys and other crystals with few anions or none in our tests, it missed measured formation enthalpies by 0.05 eV per atom and volumes by 1.5% on average. Its competing phases and elements may have used any of our builds. Put on one zero, their energies agreed within 0.13 meV per atom in nine of ten, but about one magnetic run in fifty ended in another state."}, "notes": ["A learned potential took the relaxation's first steps, and DFT finished it. No distortion of lower symmetry was looked for, except any that an order of spins or orbitals brings, so the crystal may be unstable against one.", "The values with spin–orbit coupling rest on a further run, with no atom moved. All the others leave it out.", "The hull is built from a list of measured and predicted phases of these elements, in the same method. Most of those were relaxed by a learned potential and then loosely by DFT, which in a few left the potential's cell as it was.", "In our tests the cohesive energies of 22 transition metals missed by 0.4 eV per atom on average, and a compound carries its elements' errors in proportion.", "The states at the Fermi level are averaged over about 0.1 eV.", "The formation energy is relative to fcc Rh and fcc Pt.", "The relaxed crystal is itself among the listed phases, one from the Materials Project."], "values": {"formation_energy_eV_per_atom": -0.019, "energy_above_hull_meV_per_atom": 3, "cohesive_energy_eV_per_atom": 5.52, "band_gap_eV": 0.0, "states_at_fermi_level_per_eV_per_atom": 1.47, "unenhanced_sommerfeld_coefficient_mJ_per_K2_per_mol_of_atoms": 3.47, "density_g_per_cm3": 14.83, "volume_Å3_per_atom": 14.1, "magnetic_order": "none", "formation_energy_with_spin_orbit_eV_per_atom": -0.026, "band_gap_with_spin_orbit_eV": 0.0, "states_at_fermi_level_with_spin_orbit_per_eV_per_atom": 1.44, "dimensions_of_bonding": 3, "is_polar": false, "nearest_neighbours_Å": {"Rh–Pt": 2.71, "Rh–Rh": 2.71}, "neighbours": {"Rh": "8 Rh at 2.71 Å and 4 Pt at 2.71 Å [cuboctahedron]", "Pt": "12 Rh at 2.71 Å [cuboctahedron]"}, "shortest_distances_of_other_pairs_Å": {"Pt–Pt": 3.83}, "lowest_mixture_of_other_formulas": [{"formula": "Rh8Pt3", "space_group": "C2/m", "share_of_atoms": 0.786, "formation_energy_eV_per_atom": -0.024, "structure_is_by_analogy": true}, {"formula": "Rh5Pt", "space_group": "Cmmm", "share_of_atoms": 0.214, "formation_energy_eV_per_atom": -0.017, "structure_is_from": "Alexandria"}], "energy_above_that_mixture_meV_per_atom": 3}, "structure": {"cell": {"a": 3.835}, "sites": [["Rh", "3c", 0, 0.5, 0.5], ["Pt", "1a", 0, 0, 0]], "relaxed_in": "r²SCAN", "before_relaxation": {"source": "a calculated one from the Materials Project", "space_group": "Pm-3m", "cell": {"a": 3.84}, "sites": [["Rh", "3c", 0, 0.5, 0.5], ["Pt", "1a", 0, 0, 0]]}}, "notes_on_the_results": {"notes": ["Another structure of this formula, one from the Materials Project in space group I4/mmm, lies 4 meV per atom below the crystal, which counts as a tie, and has nearly the same volume.", "No lower state came from starting with parallel or opposed spins. The first, coarse run had moments, which died in the relaxation."]}, "run_times": {"relaxation_and_ground_state": ["The learned potential PET-MAD, first guess at the structure, which DFT may not use (4 atoms): 11 s on 4 vCPUs (Intel Xeon).", "r²SCAN single point, 14 runs: from 5 s (4 atoms, 864 k-points, light settings) to 24 s (8 atoms, 432 k-points, spin-polarised, light settings) on 4 vCPUs (AMD EPYC), summing to 2.6 min.", "r²SCAN relaxation, 3 runs (4 atoms, 4 steps): from 10 s (686 k-points, spin-polarised) to 18 s (3,456 k-points) on 4 vCPUs (AMD EPYC), summing to 38 s.", "r²SCAN single point with band energies (4 atoms, 864 k-points, bands at 140 k-points): 9 s on 4 vCPUs (AMD EPYC).", "r²SCAN single point with density of states (4 atoms, 2,916 k-points): 9 s on 4 vCPUs (AMD EPYC).", "r²SCAN+SOC single point with density of states (4 atoms, 2,916 k-points): 10 s on 16 vCPUs (AMD EPYC).", "Together these used 18 vCPU-minutes."]}}